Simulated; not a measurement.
{"formula": "CaMnSnO4", "space_group": "Imma", "property": "band gap", "method": {"name": "HSE06, without phonons or spin–orbit coupling, but for the values that name the coupling", "program": "dft", "known_error": "In our tests on eight chalcogenides of divalent manganese, HSE06 missed the measured gap by 0.3 eV on average, and was about 1 eV too narrow in the one oxide."}, "notes": ["Whether the gap is direct is judged in the zone of the magnetic cell, which is twice as large as the crystal's primitive cell and folds its bands.", "That is with the moments along c, and is only an estimate, since a magnet's band edges may be other states in the two methods.", "The remaining notes are on the crystal's structure and ground state.", "r²SCAN+U can choose the wrong magnetic order, or give one to a crystal that really has none."], "values": {"band_gap_eV": 1.96, "gap_type": "direct", "least_direct_gap_eV": 1.96, "band_gap_with_spin_orbit_eV": 1.96, "sizes_of_the_largest_moments_within_atomic_spheres_μB": {"Mn": 4.27}}, "structure": {"cell": {"a": 6.379, "b": 6.423, "c": 9.354}, "sites": [["Ca", "4e", 0, 0.25, 0.613], ["Mn", "4a", 0, 0, 0], ["Sn", "4c", 0.25, 0.25, 0.25], ["O", "8h", 0, 0.0333, 0.2446], ["O", "8i", 0.2288, 0.25, 0.0323]], "relaxed_in": "r²SCAN+U (U = 1.7 eV on Mn)", "starting_structure": "a calculated one from the Alexandria database"}, "ground_state": {"method": "r²SCAN+U", "program": "dft", "energy_above_hull_meV_per_atom": 52, "band_gap_eV": 1.07, "band_gap_with_spin_orbit_eV": 1.07, "magnetic_order": "antiferromagnetic"}, "notes_on_the_results": {"notes": ["Spin–orbit coupling doesn't change the gap in r²SCAN+U on this structure, and so is taken not to change HSE06's."]}, "run_times": {"this_property": ["HSE06 single point with band energies (28 atoms, 24 k-points, bands at 4 k-points, spin-polarised): 78 s on 16 vCPUs (AMD EPYC)."]}}